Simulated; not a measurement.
{"formula": "Ba2InAlO5", "space_group": "P6_3/mmc", "property": "refractive index and optical absorption", "method": {"name": "r²SCAN by independent particles, moved to HSE06's gap, without excitons, local fields, phonons or spin–orbit coupling", "program": "dft", "known_error": "In our tests on 54 crystals with direct gaps over 1.2 eV, it missed the refractive index measured below the gap by 3% on average, while Abbe numbers were about a quarter too high, and absorption near the edge was often only half the measured."}, "notes": ["The onsets share the error of HSE06's gap. In our tests on 31 oxides and halides of Zn, Cd, Ga, In, Ge, Sn or Sb, HSE06's gap was nearly always narrower than the measured one, by 0.55 eV on average.", "The remaining notes are on the crystal's structure and ground state.", "A real form can lie above another if it is made at high pressure or temperature. DFT can also misrank two forms, as r²SCAN puts rutile above anatase, and hcp Co above bcc.", "The gap of an oxide of Zn, Cd, In or tetravalent Sn in r²SCAN is often half the real one."], "structure": {"cell": {"a": 5.86, "c": 19.765}, "sites": [["Ba", "2a", 0, 0, 0], ["Ba", "2c", "1/3", "2/3", 0.25], ["Ba", "4f", "1/3", "2/3", 0.6057], ["In", "4f", "1/3", "2/3", 0.0667], ["Al", "4e", 0, 0, 0.1631], ["O", "2b", 0, 0, 0.25], ["O", "6g", 0.5, 0, 0], ["O", "12k", 0.1633, 0.3266, 0.1338]], "relaxed_in": "r²SCAN", "starting_structure": "a measured one from the Crystallography Open Database"}, "values": {"refractive_index_at_long_wavelengths": 1.84, "electronic_permittivity": 3.4, "refractive_index_at_589_nm": 1.88, "refractive_index_at_589_nm_by_polarisation": {"across c": 1.86, "along c": 1.91}, "birefringence_at_long_wavelengths": 0.046, "birefringence_at_589_nm": 0.05, "abbe_number": 35, "onset_of_direct_absorption_at_1_per_μm_eV": 3.65, "onset_above_band_gap_eV": 0.22, "onset_of_direct_absorption_at_10_per_μm_eV": 5.11, "direct_absorption_at_589_nm_per_μm": 0, "efficiency_of_an_ideal_solar_cell_0.5_μm_thick_by_direct_absorption_percent": 0.9}, "ground_state": {"method": "r²SCAN", "program": "dft", "energy_above_hull_meV_per_atom": 18, "magnetic_order": "none"}, "notes_on_the_results": {"notes": ["Every transition is moved up by 0.95 eV, which makes the least direct gap 3.43 eV, as in HSE06. That is also its band gap.", "The transition across r²SCAN's least direct gap, at Γ, is weak: its Kane energy 2|p|²/m is 0.58 eV, as a mean over polarisations (0.88 across c and 0.00 along c). That is summed over the 4 transitions within about 0.03 eV of the lowest. The first transition at that point whose mean Kane energy is 1 eV or more lies 1.04 eV higher.", "Some polarisation reaches 1 per μm at 3.50 eV, and at 4.42 eV all of them do, a spread of 0.92 eV. By axis, it is first reached at 3.50 eV across c and 4.42 eV along c. In between, the strongest absorption falls back to 1.4 per μm, at 3.96 eV.", "Up to 10 eV, the mean ε₂, smoothed, has peaks of 0.72 at 5.2 eV and 4.3 at 8.4 eV.", "The remaining notes are on the crystal's structure and ground state.", "The crystal lies 18 meV per atom above another structure of this formula, one built by analogy with a form of Ba₂InGaO₅, in space group Imma."]}, "run_times": {"this_property": ["HSE06 single point (36 atoms, 32 k-points): 24 s on 32 vCPUs (AMD EPYC).", "r²SCAN single point with independent-particle optics, 2 runs (36 atoms, 50 k-points): 33 s (1 k-point for the optics, 94 empty bands) and 20 min (160 empty bands) on 4 vCPUs (AMD EPYC).", "Together these used 94 vCPU-minutes."]}}